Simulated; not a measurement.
{"formula": "LiBa2OsO6", "space_group": "Fm-3m", "property": "Bader charges", "method": {"name": "r²SCAN, with Bader's analysis of the density", "program": "our DFT code", "known_error": "In our tests on over 100 crystals, our DFT code's and VASP's mean charges of an element differed by 0.01 e in the median, and by about 0.3 e at most, in perchlorates, where our DFT code's match a calculation with all the electrons."}, "notes": ["A Bader charge is not an oxidation state: in a salt it's usually smaller, and in an alloy it also counts how the atoms share the space.", "Our own script averages the atoms' charges, and gives any maximum of the density on a bond between two like atoms of a non-metal or metalloid to those atoms.", "Electrons between the atoms, as in an electride, count as an atom's unless the density has a maximum there.", "The values leave out spin–orbit coupling.", "The remaining notes are on the crystal's structure and ground state.", "Without a U, r²SCAN can turn an insulating oxide or halide with moments into a metal.", "The magnetic orders were compared without spin–orbit coupling, which is strong on Os, and can change which is lowest.", "r²SCAN can give a metal moments that are too large, or that the real one lacks, and can choose the wrong order."], "structure": {"cell": {"a": 8.099}, "sites": [["Li", "4a", 0, 0, 0], ["Ba", "8c", 0.25, 0.25, 0.25], ["Os", "4b", 0.5, 0.5, 0.5], ["O", "24e", 0.2669, 0, 0]], "relaxed_in": "r²SCAN", "starting_structure": "a measured one from the Crystallography Open Database"}, "values": {"mean_charges_e": {"Li": 0.92, "Ba": 1.62, "Os": 2.7, "O": -1.14}, "mean_basin_volumes_Å3": {"Li": 3.1, "Ba": 21.4, "Os": 9.1, "O": 13.0}}, "ground_state": {"method": "r²SCAN", "program": "our DFT code", "energy_above_hull_meV_per_atom": 0, "magnetic_order": "ferromagnetic"}, "run_times": {"this_property": ["Our DFT code, r²SCAN single point with Bader charges (10 atoms, 9×9×9 k-mesh, spin-polarised): 29 s on 4 vCPUs (AMD EPYC)."]}}